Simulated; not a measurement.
{"formula": "LaIr3Ga4", "space_group": "P4/mmm", "property": "relaxed structure and formation energy", "method": {"name": "r²SCAN", "program": "dft", "known_error": "On alloys and other crystals with few anions or none in our tests, it missed measured formation enthalpies by 0.05 eV per atom and volumes by 1.5% on average. Its competing phases and elements may have used any of our builds. Put on one zero, their energies agreed within 0.13 meV per atom in nine of ten, but about one magnetic run in fifty ended in another state."}, "notes": ["A learned potential took the relaxation's first steps, and DFT finished it. No distortion of lower symmetry was looked for, except any that an order of spins or orbitals brings, so the crystal may be unstable against one.", "The values with spin–orbit coupling rest on a further run, with no atom moved. All the others leave it out.", "The hull is built from a list of measured and predicted phases of these elements, in the same method. Most of those were relaxed by a learned potential and then loosely by DFT, which in a few left the potential's cell as it was.", "In our tests the cohesive energies of 22 transition metals missed by 0.4 eV per atom on average, and a compound carries its elements' errors in proportion.", "The states at the Fermi level are averaged over about 0.1 eV.", "A label such as Ir1 counts that element's sites, in the structure's order.", "The formation energy is relative to double hcp La, fcc Ir and α-Ga.", "Our list of phases has no other structure of this formula, so none was compared."], "values": {"formation_energy_eV_per_atom": -0.613, "energy_above_hull_meV_per_atom": 97, "cohesive_energy_eV_per_atom": 5.2, "band_gap_eV": 0.0, "states_at_fermi_level_per_eV_per_atom": 0.59, "unenhanced_sommerfeld_coefficient_mJ_per_K2_per_mol_of_atoms": 1.39, "density_g_per_cm3": 11.26, "volume_Å3_per_atom": 18.33, "magnetic_order": "none", "formation_energy_with_spin_orbit_eV_per_atom": -0.606, "band_gap_with_spin_orbit_eV": 0.0, "states_at_fermi_level_with_spin_orbit_per_eV_per_atom": 0.61, "dimensions_of_bonding": 3, "is_polar": false, "nearest_neighbours_Å": {"Ir–Ga": 2.54, "La–Ir": 3.23}, "neighbours": {"La": "8 Ir at 3.23 Å and 8 Ga at 3.44 Å", "Ir1": "8 Ga at 2.54 Å [cube]", "Ir2": "4 Ga at 2.55 Å, 1 Ir at 2.55 Å and 4 La at 3.23 Å", "Ga": "4 Ir (2 at 2.54 and 2 at 2.55 Å), 5 Ga (1 at 2.86 and 4 at 2.97 Å) and 2 La at 3.44 Å"}, "lowest_mixture_of_other_formulas": [{"formula": "LaIr2Ga2", "space_group": "P4/nmm", "share_of_atoms": 0.469, "formation_energy_eV_per_atom": -0.823, "structure_is_from": "OQMD"}, {"formula": "Ir3Ga5", "space_group": "P-4n2", "share_of_atoms": 0.375, "formation_energy_eV_per_atom": -0.517, "structure_is_from": "the Materials Project"}, {"formula": "La2Ir3Ga5", "space_group": "Ibam", "share_of_atoms": 0.156, "formation_energy_eV_per_atom": -0.831, "structure_is_from": "Alexandria"}], "energy_above_that_mixture_meV_per_atom": 97}, "structure": {"cell": {"a": 4.2, "c": 8.315}, "sites": [["La", "1a", 0, 0, 0], ["Ir", "1b", 0, 0, 0.5], ["Ir", "2h", 0.5, 0.5, 0.1535], ["Ga", "4i", 0, 0.5, 0.3278]], "relaxed_in": "r²SCAN", "before_relaxation": {"source": "a calculated one from the Alexandria database", "space_group": "P4/mmm", "cell": {"a": 4.244, "c": 8.363}, "sites": [["La", "1a", 0, 0, 0], ["Ir", "1b", 0, 0, 0.5], ["Ir", "2h", 0.5, 0.5, 0.1521], ["Ga", "4i", 0, 0.5, 0.3263]]}}, "notes_on_the_results": {"notes": ["No lower state came from starting with parallel or opposed spins."]}, "run_times": {"relaxation_and_ground_state": ["The learned potential PET-MAD, first guess at the structure, which DFT may not use (8 atoms): 9 s on 4 vCPUs (Intel Xeon).", "r²SCAN single point, 13 runs: from 7 s (8 atoms, 216 k-points, light settings) to 34 s (16 atoms, 147 k-points, spin-polarised, light settings) on 4 vCPUs (Intel Xeon), summing to 4.1 min.", "r²SCAN relaxation (8 atoms, 294 k-points, 5 steps): 17 s on 4 vCPUs (Intel Xeon).", "r²SCAN single point with band energies (8 atoms, 294 k-points, bands at 160 k-points): 18 s on 4 vCPUs (Intel Xeon).", "r²SCAN single point with density of states (8 atoms, 128 k-points, 1,024-point k-mesh for the density of states): 26 s on 4 vCPUs (Intel Xeon).", "r²SCAN+SOC single point with density of states (8 atoms, 128 k-points, 1,024-point k-mesh for the density of states): 13 s on 16 vCPUs (AMD EPYC).", "Together these used 25 vCPU-minutes."]}}